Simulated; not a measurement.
{"formula": "USnTe", "space_group": "P4/nmm", "property": "phonon-limited electrical resistivity", "method": {"name": "An attempt at harmonic phonons and their coupling to each spin's electrons by linear response in PBEsol, without spin–orbit coupling, and then at the Boltzmann equation with the spins held as they came out, whose result our own script scales to the converged plasma energies", "program": "dft"}, "notes": ["Magnons and disorder of the spins are left out. They add to the resistivity and mix the two spins' currents, the more so the nearer the ordering temperature is, which isn't calculated here. PBEsol treats the f electrons of U as ordinary band electrons, which is wrong where they are nearly localised. Spin–orbit coupling, which mixes the spins, is left out too, and may matter with U.", "The second relaxation and the linear response have no dispersion forces.", "These numbers are for spins that are held in order, which can itself make directions differ. If the real crystal orders only below 300 K, or not at all, then at 300 K its current isn't polarised, and any disordered moments may scatter more than the phonons do.", "It's in PBEsol since we don't run r²SCAN's linear response on magnets.", "The remaining notes are on the crystal's structure and ground state.", "A partly filled 5f shell has several states in r²SCAN, and a calculation can end in one that is up to 0.1 eV per atom above the lowest, with another gap and another ranking of the magnetic orders. In our tests, r²SCAN's volumes for metals with moments on uranium ran from 4% too small to 7% too large.", "DFT can miss strong correlation in the 5f bands of uranium, so the real states at the Fermi level may be quite different.", "r²SCAN+rVV10 can give a metal moments that are too large, or that the real one lacks, and can choose the wrong order."], "caution": "Some of these results are doubtful; see the notes after them.", "values": {"resistivity_300K_microohm_cm": null}, "structure": {"origin_choice": 2, "cell": {"a": 4.267, "c": 9.326}, "sites": [["U", "2c", 0.25, 0.25, 0.2755], ["Sn", "2a", 0.75, 0.25, 0], ["Te", "2c", 0.25, 0.25, 0.6284]], "relaxed_in": "r²SCAN+rVV10", "starting_structure": "a measured one from the Crystallography Open Database"}, "ground_state": {"method": "r²SCAN+rVV10", "program": "dft", "energy_above_hull_meV_per_atom": 0, "magnetic_order": "antiferromagnetic"}, "notes_on_the_results": {"notes": ["No value is given. It is a semimetal or a poor metal, with a plasma energy of 0.98 eV and 1.52 states per eV per atom in PBEsol for both spins together, whose few or slow carriers depend too much on the functional and the mesh.", "The run's numbers follow all the same. They may be far off.", "The DFT code relaxed the crystal again in PBEsol, starting from the ground state's magnetic order, where its volume is 8.2% smaller, its cell's proportions change by 6% and its atoms move by up to 0.14 Å. The moments within its atoms' spheres are 13% below the ground state's. Linear response gave its harmonic phonons and their coupling to each spin's electrons, on a mesh that stands for a supercell 13 Å wide.", "With the spins held as they came out, the Boltzmann equation gives a perfect crystal 140 μΩ cm from phonons at 300 K, as the inverse of its mean conductivity. It is 104 in the plane of a and b, and 455 along c. The mean free path, weighted by the current, is 3.55 nm.", "Carriers, in PBEsol: those of each spin have a plasma energy of 0.69 eV and 0.76 states per eV per atom, with λ = 0.13 and λ_tr = 0.12. λ_tr counts each collision by how much it turns the current.", "The two spins conduct alike along every direction, so the current isn't polarised.", "By Drude's formula, the resistivity is scaled from the plasma energies on the Fermi surface's mesh to the converged ones. On half as many points along each axis of that mesh, it differs by up to 12%. For a spin that carries much of the current, the density of states on the mesh for the Fermi surface is 7% below the converged one, so λ is probably about as much too low. The phonons' own mesh wasn't refined. The phonons were calculated directly at none of the wavevectors that would double the magnetic cell, so an instability there could be missed.", "The remaining notes are on the crystal's structure and ground state.", "The ground state's moments on uranium are the spins alone, without the orbital moments that spin–orbit coupling brings. The real moments on uranium, and their order, may be quite different, and in many such metals they vanish."], "on_the_method": {"known_error": "It leaves out magnons and disorder of the spins, and in our tests it gave 0.24 to 0.79 times the measured resistivities of seven magnets that are ordered at 300 K, and Fe's current a polarisation of 21%, against 77% measured in a film (arXiv:2412.20531), but no crystal in those tests has f electrons among its bands. Those runs had passed the checks that this one failed."}}, "run_times": {"this_property": ["PBEsol single point, 2 runs (12 atoms, spin-polarised): 12 s (32 k-points) and 31 s (288 k-points) on 4 vCPUs (Intel Xeon).", "PBEsol relaxation, 2 runs (12 atoms, spin-polarised): 31 s (243 k-points, 2 steps) and 71 s (128 k-points, 6 steps) on 16 vCPUs (Intel Xeon).", "PBEsol DFPT electron–phonon coupling with its ground state and Boltzmann resistivity (12 atoms, 243 k-points, 9-point q-mesh, 4,608-point fine k- and q-mesh, spin-polarised): 2.1 h on 60 vCPUs (Intel Xeon).", "Together these used 128 vCPU-hours."]}}